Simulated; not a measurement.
{"formula": "FeNi4Ga", "space_group": "C2/m", "property": "magnetic ground state among collinear orders", "method": {"name": "r²SCAN", "program": "dft", "known_error": "On metals of V to Ni other than oxides and halides in our tests, it told rightly whether a magnet has a net moment or is an antiferromagnet in 82 of 96, made strong magnets' net moments 14% too large on average, and gave moments to 13 of 22 that have no magnetic order. Its competing phases and elements may have used any of our builds. Put on one zero, their energies agreed within 0.13 meV per atom in nine of ten, but about one magnetic run in fifty ended in another state."}, "notes": ["The moments are spins alone, and a site's is that within a sphere whose radius is about 0.4 of its atom's shortest bond.", "A label such as Ni1 counts that element's sites, in the structure's order.", "r²SCAN puts the magnetic metals Cr, Fe and Co too low in energy beside many of their compounds, so one that has been made can seem unstable, most of all where that element is among its competing phases.", "Plain r²SCAN's moments in the antiferromagnetic metals that we tested were about right where the measured ones are large, but 1 to 2 μB too high where those are about 2 μB or less. Plain r²SCAN also gives moments, small or large, to many metals that have no magnetic order."], "caution": "Some of these results are doubtful; see the notes after them.", "values": {"magnetic_order": "antiferromagnetic", "kind_of_order_is_decided_in_this_method": false, "net_moment_μB_per_formula_unit": 0.0, "site_moments_μB": {"Fe": [3.08, -3.08], "Ni1": [0.51, -0.51], "Ni2": [0.44, -0.44]}, "list_of_orders": [{"order": "the ground state's order (spins opposed in none of the Fe–Fe pairs at 2.59 Å, none at 4.38 Å and all at 6.50 Å)", "energy_meV_per_magnetic_atom": -1.6}, {"order": "spins opposed in none of the Fe–Fe pairs at 2.59 Å, none at 4.38 Å and half at 6.50 Å", "energy_meV_per_magnetic_atom": -0.1}, {"order": "parallel spins", "energy_meV_per_magnetic_atom": 0}, {"order": "spins opposed in none of the Fe–Fe pairs at 2.59 Å, half at 4.38 Å and all at 6.50 Å", "energy_meV_per_magnetic_atom": 15.0}, {"order": "spins opposed in all of the Fe–Fe pairs at 2.59 Å, half at 4.38 Å and half at 6.50 Å", "energy_meV_per_magnetic_atom": 73}]}, "structure": {"cell": {"a": 8.373, "b": 2.598, "c": 6.735, "beta": 113.49}, "sites": [["Fe", "2a", 0, 0, 0], ["Ni", "4i", 0.3322, 0, 0.1641], ["Ni", "4i", 0.3364, 0, 0.6704], ["Ga", "2c", 0, 0, 0.5]], "relaxed_in": "r²SCAN", "starting_structure": "a calculated one from the Alexandria database"}, "ground_state": {"method": "r²SCAN", "program": "dft", "energy_above_hull_meV_per_atom": 81}, "notes_on_the_results": {"notes": ["By their coarse meshes of k-points, the list's energies can be several meV off.", "The magnetic order is undecided, since the lowest states are too close to rank with confidence. One of them has a net moment of 4.6 μB per formula unit, and the values are for another. Spins are parallel out to 4.21 Å, and opposed in all of the Ni1–Ni1 pairs at 4.27 Å and in none of the Fe–Fe pairs at 4.38 Å. That leaves out the Ni atoms with smaller moments. The spins form (001) layers 1.0 to 4.1 Å apart, three up and three down.", "This is the lowest state found from 12 collinear starts. The list's distances and energies, per magnetic atom, are from rougher runs with fewer k-points, on the structure relaxed from parallel spins. With the two compared states relaxed and with the full k-points, this state lies 2.5 meV per magnetic atom below parallel spins. The list leaves out further states, from +26 up. The atoms that count as magnetic here are all of the Fe and half of the Ni."]}}